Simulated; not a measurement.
{"formula": "C6H4Ag2N2O5", "space_group": "P2_1/c", "property": "point defect", "of": {"defect": "S on O's site", "site": ["O", "4e", 0.2732, 0.0374, 0.3819]}, "method": {"name": "r²SCAN+rVV10 supercell at one k-point, searched from several starting structures in PBEsol, relaxed in VASP, given its energies by single points in our DFT code, corrected for its size, and set against HSE06's band edges", "program": "VASP 6.6.1 for the supercells' structures, with our DFT code for their energies, our DFT code for the band edges and the permittivity, and pydefect 0.10.1 for the correction", "known_error": "This sort of defect wasn't checked systematically, but donors' levels deeper than 0.1 eV were 0.4 eV from measured ones on average, and anion vacancies' 0.6 eV; formation energies were 0.5 eV off for Schottky and Frenkel pairs, nearly all in halides, and a like calculation of neutral oxygen vacancies was 0.8 eV off. All those tests but the oxygen vacancies' had VASP's energies for the supercells, and not our DFT code's. The cells weren't relaxed again in our DFT code, which would usually change the energies only slightly."}, "notes": ["Charges from +2 to −2 were calculated, in a supercell of 228 atoms whose images lie 12.1 Å apart. There, at one mean-value k-point, away from Γ, VASP relaxed 16 defect structures with PBEsol, and then, with r²SCAN+rVV10, the best at each charge that the defect held. A relaxation stops, often at its first step in the second functional, once it is predicted to gain under 4 meV more in the first or 8 meV in the second, and that gain is counted. One that runs out of steps may have up to 50 meV left. The size correction (after Kumagai and Oba) uses a static permittivity taken as 5.9 to 6.5 by axis. In our DFT code's perturbation theory with r²SCAN a polar vibration is too near zero in frequency to fix the permittivity, and that vibration is taken as real and very soft. Of three sites it is on the one that is lowest at a charge of 0, by 0.01 and 0.15 eV in PBEsol. Its other charges were started only there, and on another site its levels may differ. Of the five sites that O has, only three were calculated.", "An electron that might trap itself beside it wasn't sought. Only the nearest neighbours are listed, so longer bonds may be left out. HSE06 often makes so wide a gap too narrow, by a few tenths of an eV or, in the widest, by over 2 eV, so levels may lie further from one edge or both than is given, and one just inside the true gap may be missed. The edges' error also passes into the formation energies of charged states, and of those with a shallow or localised carrier.", "The remaining notes are on the crystal's structure and ground state.", "r²SCAN+rVV10 puts Cu's and Ag's filled d levels too high, so such a compound's gap is typically 0.6 to 1.1 eV too narrow, and can close."], "caution": "Some of these results are doubtful; see the notes after them.", "values": {"host_band_gap_eV": 2.9, "stable_charges": [0], "transition_levels": [], "formation_energy_with_fermi_level_at_valence_band_top_eV": {"0": 0.68}, "formation_energy_with_fermi_level_in_mid_gap_eV": 0.68, "growth_for_these_energies": {"chemical_potentials_from_elements_at_0_K_eV": {"S": -0.32, "O": -2.08}, "in_equilibrium_with": ["the phases into which the crystal would decompose, in its place", "elemental Ag", "elemental C", "solid CO₂ from the Materials Project", "solid C₃H₃O₃N₃ from the Materials Project", "solid Ag₂S from the Materials Project"]}}, "structure": {"cell": {"a": 7.328, "b": 15.986, "c": 7.134, "beta": 113.2}, "sites": [["Ag", "4e", 0.0212, 0.1107, 0.4673], ["Ag", "4e", 0.2587, 0.604, 0.8402], ["C", "4e", 0.0412, 0.1891, 0.9873], ["C", "4e", 0.2276, 0.2194, 0.1588], ["C", "4e", 0.352, 0.0697, 0.2712], ["C", "4e", 0.3712, 0.1639, 0.285], ["C", "4e", 0.4225, 0.1697, 0.8276], ["C", "4e", 0.4347, 0.7247, 0.5473], ["O", "4e", 0.0121, 0.1112, 0.9759], ["O", "4e", 0.0681, 0.7423, 0.6337], ["O", "4e", 0.1827, 0.5153, 0.2465], ["O", "4e", 0.2732, 0.0374, 0.3819], ["O", "4e", 0.424, 0.0315, 0.1638], ["N", "4e", 0.255, 0.1981, 0.6834], ["N", "4e", 0.4616, 0.6927, 0.068], ["H", "4e", 0.1632, 0.5072, 0.372], ["H", "4e", 0.3259, 0.5241, 0.2868], ["H", "4e", 0.2993, 0.7031, 0.4263], ["H", "4e", 0.442, 0.1026, 0.8461]], "relaxed_in": "r²SCAN+rVV10", "starting_structure": "a measured one from the Crystallography Open Database"}, "ground_state": {"method": "r²SCAN+rVV10", "program": "our DFT code", "energy_above_hull_meV_per_atom": 235, "magnetic_order": "none"}, "notes_on_the_results": {"notes": ["Aligned by the mean electrostatic potential, HSE06's valence-band top lies 0.83 eV below r²SCAN+rVV10's, and its conduction-band bottom 0.46 eV above r²SCAN+rVV10's, whose gap is 1.61 eV with the supercell's settings. Unless it is said below, a deep level stays put while those edges move, so its depth changes by that edge's shift.", "The formation energies and levels are from single points in our DFT code with r²SCAN+rVV10, at the same k-point, on the structures that VASP relaxed: the perfect cell's and the defect's at charges of +1 and 0, and also as the trapped hole distorts it. The elements' energies are our DFT code's too, as the chemical potentials are. The structures, the spins, the orbitals that decide which states count and the relaxation that follows a capture are VASP's. So are r²SCAN's own gap and band edges above, and the energy by which the perfect crystal traps a carrier, which therefore compares only roughly with the energies here.", "At a charge of 0, it has 1 C at 1.69 Å, where O had 1 C at 1.26 Å, and lies 0.3 Å off the site. At a charge of +1 the defect has the localised hole. 48% of its orbital is on one Ag, with 13% on one S, 9% on another Ag and 7% on one N, up to 4.4 Å away. The first Ag's 2 bonds to O, of 2.28 to 2.38 Å, shorten by 0.10 Å, its bond to N, of 2.33 Å, shortens by 0.14 Å, and its bond to S, of 2.55 Å, shortens by 0.10 Å.", "By these energies the crystal can't form from H₂, N₂ and O₂ at 1000 K and 1 bar (−0.71 eV for H, −1.03 eV for N and −1.10 eV for O), so, of the growths that its competing phases allow, the one that needs the least of those gases is taken, whether or not it is the best. These energies put the crystal 235 meV per atom above its competing phases of other formulas, so it is taken as level with them, which narrows the chemical potentials' range or fixes them.", "The following capture's numbers are only for information, and aren't settled, since the energy of one of its two charges isn't. At a charge of +1 the defect can capture an electron from the conduction-band bottom, which frees 2.26 eV. The atoms then move, by 3.9 amu^½ Å in mass-weighted distance, and give 0.55 eV to phonons, so the emission peaks at 1.71 eV. Of that relaxation, 0.17 eV is the correction for the cell's size, mostly for the ions' polarisation beyond it. The motion and its forces are only those within the cell. By the forces that set off that motion, the phonons' mean energy is 67 meV, and so the Huang–Rhys factor is 8.2. That makes the band 0.45 eV wide at half its height in the cold, and 0.49 eV at 300 K. The two states' parabolas cross 1.3 eV up, which is the classical barrier to capture without light. Any error in HSE06's gap passes into these energies.", "A hole traps itself beside it by 0.62 eV, and in the perfect crystal by 0.75 eV, both by VASP, so the defect hardly binds it, and the energy and levels at a charge of +1 aren't counted.", "These numbers aren't settled, and are only for information. With the Fermi level at the valence-band top, the formation energy came out at 0.05 eV at a charge of +1. A localised carrier's energy is from an orbital of the distorted cell without it, and moves with its band edge from r²SCAN to HSE06. Counted from the valence-band top, the runs put the level (+1/0) at 0.63 eV.", "No growth is in equilibrium with so unstable a crystal. Its own atoms' chemical potentials are on average 0.24 eV higher than those that are used, and one element's may be many times that, which would shift the formation energies, but not the levels. The supercell's shape and volume were held, and the strain around this S reaches its images, so the formation energies may be too high or too low.", "The remaining notes are on the crystal's structure and ground state.", "Its volume ends 7% smaller than in the measured structure from which it began."]}, "run_times": {"this_property": ["Our DFT code, r²SCAN single point, 2 runs (76 atoms): 12 s (16 k-points) and 37 s (60 k-points) on 16 vCPUs (AMD EPYC).", "Our DFT code, r²SCAN single point with band energies, 3 runs (76 atoms): from 24 s (24 k-points, bands at 4 k-points) to 32 s (16 k-points, bands at 49 k-points) on 16 vCPUs (AMD EPYC), summing to 81 s.", "Our DFT code, HSE06 single point with band energies (76 atoms, 12 k-points, bands at 2 k-points): 6.3 min on 32 vCPUs (AMD EPYC).", "Our DFT code, r²SCAN DFPT Γ-point phonons, permittivity and Born charges with their ground state (76 atoms, 20 k-points, further k-points of its own for the field's response): 24 min on 16 vCPUs (AMD EPYC).", "Our DFT code, r²SCAN DFPT Γ-point phonons with their ground state (76 atoms, 84 k-points): 37 min on 16 vCPUs (Intel Xeon).", "pydefect, finite-size charge corrections, 23 runs: 2 to 11 s each on 4 vCPUs, summing to 91 s.", "Our DFT code, r²SCAN+rVV10 single point, 3 runs (228 atoms, 1 k-point): 99 s to 5.3 min each on 4 vCPUs (Intel Xeon), summing to 11 min.", "Our DFT code, r²SCAN+rVV10 single point (228 atoms, 1 k-point, spin-polarised, charged cell): 95 s on 16 vCPUs (Intel Xeon).", "Our DFT code, r²SCAN+rVV10 single point with band energies, 2 runs (76 atoms, 24 k-points): 87 s (bands at 4 k-points) and 93 s (bands at 13 k-points) on 4 vCPUs (Intel Xeon).", "Its runs, timed or not, include those on the perfect crystal, and any on an element, but not those behind its hull of competing phases."]}}